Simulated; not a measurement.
{"formula": "NiPd3Te8", "space_group": "C2/m", "property": "orbital make-up of the electronic states", "method": {"name": "r²SCAN+rVV10, with Löwdin's projections of the states", "program": "our DFT code", "known_error": "In our tests on 61 crystals, our DFT code and VASP agreed within 0.05 eV on a centre and 1 point on a share nine times in ten, but another choice of orbitals often changes a share by 10 to 60% of itself, and typically moves a centre by 0.1 eV, or by 0.3 for an early metal's d and 0.7 for a metal's p."}, "notes": ["Our DFT code projects the states on free atoms' orbitals, made orthogonal by Löwdin's method, and our own script averages over energy, so counts and shares are approximate.", "A shell's centre is the mean energy of the middle 80% of its filled states, over all its element's atoms, and its marks are the means around their 10% and 90% points. Its count includes its share of the bonds, so a formally empty shell has one too.", "Energies are from the Fermi level, and states are counted down to −12 eV, or −17 for Te 5s and Te 5p. A shell may have gaps between its marks, so its centre is a mean and needn't be a level. Weight in a distant band can pull a mark far out, and the centre too.", "Densities of states are of both spins, and are converged to about 5%, except beside narrow peaks and in dips. Those at the Fermi level are averaged over about 0.1 eV, so beside a steep edge they take in its tail.", "The rest of the states lies in shells that aren't named, such as most elements' outer s, or in no orbital, as between the atoms. Most metals' empty p shells aren't projected on, so their neighbours' counts and shares take in part of that weight.", "These states are calculated without spin–orbit coupling, which would split Te 5p."], "values": {"filled_shells": {"Ni 3d": {"electrons_per_atom": 8.8, "centre_eV": -2.49, "lower_mark_eV": -3.9, "upper_mark_eV": -1.4}, "Pd 4d": {"electrons_per_atom": 9.1, "centre_eV": -3.85, "lower_mark_eV": -5.5, "upper_mark_eV": -2.3}, "Te 5s": {"electrons_per_atom": 1.9, "centre_eV": -11.73, "lower_mark_eV": -13.1, "upper_mark_eV": -6.8}, "Te 5p": {"electrons_per_atom": 4.1, "centre_eV": -3.54, "lower_mark_eV": -6.0, "upper_mark_eV": -0.9}}, "states_at_the_fermi_level_per_eV_per_atom": 0.48, "mean_states_per_eV_per_atom_in_ranges_from_the_fermi_level": {"−1.5 to 0 eV": 0.48, "−0.3 to 0 eV": 0.38, "0 to 0.3 eV": 0.55, "0 to 1.5 eV": 0.57}, "shares_at_the_fermi_level_percent": {"Te 5p": 65, "Pd 4d": 16, "Ni 3d": 11, "Te 5s": 4, "the rest": 5}, "states_at_the_fermi_level_per_eV_per_atom_of_its_element": {"Ni 3d": 0.62, "Pd 4d": 0.3, "Te 5s": 0.032, "Te 5p": 0.46}}, "structure": {"cell": {"a": 10.354, "b": 8.017, "c": 8.659, "beta": 126.72}, "sites": [["Ni", "2a", 0, 0, 0], ["Pd", "2b", 0, 0.5, 0], ["Pd", "4f", 0.25, 0.25, 0.5], ["Te", "4i", 0.0316, 0, 0.321], ["Te", "4i", 0.4675, 0, 0.6668], ["Te", "8j", 0.2096, 0.2412, 0.1603]], "relaxed_in": "r²SCAN+rVV10", "starting_structure": "a calculated one from the Alexandria database"}, "ground_state": {"method": "r²SCAN+rVV10", "program": "our DFT code", "energy_above_hull_meV_per_atom": 4, "magnetic_order": "none"}, "notes_on_the_results": {"notes": ["Within 1.5 eV of the Fermi level the density of states, per eV and atom and averaged over about 0.1 eV, is highest (0.79) at the lower end of that range. Within 1.5 eV of the Fermi level it is lowest (0.36) at −0.25 eV."]}, "run_times": {"this_property": ["Our DFT code, r²SCAN+rVV10 single point with density of states (12 atoms, 6×6×6 k-mesh, 12×12×12 k-mesh for the density of states): 87 s on 16 vCPUs (AMD EPYC)."]}}